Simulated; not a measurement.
{"formula": "Ca3SiO", "space_group": "Imma", "property": "point defect", "of": {"defect": "Ca vacancy", "site": ["Ca", "8g", 0.25, 0.5184, 0.25]}, "method": {"name": "r²SCAN supercell at one k-point, searched from several starting structures in PBEsol, corrected for its size, and set against HSE06's band edges", "program": "VASP 6.6.1, with our DFT code for the band edges and the permittivity, and pydefect 0.10.1 for the correction", "known_error": "This sort of defect wasn't checked systematically, but donors' levels deeper than 0.1 eV were 0.4 eV from measured ones on average, and anion vacancies' 0.6 eV; formation energies were 0.5 eV off for Schottky and Frenkel pairs, nearly all in halides, and a like calculation of neutral oxygen vacancies was 0.8 eV off."}, "notes": ["At a charge of 0 or above, the vacancy's holes can bond the anions around it in many ways. So further starting structures brought those anions together, or moved one towards the empty site. The most promising new structures, if any, were also relaxed in r²SCAN, and count where it finds them clearly lower. A still lower one isn't ruled out.", "O₂ is taken as no richer than at 1000 K and 1 bar, and all else is at 0 K.", "The remaining notes are on the crystal's structure and ground state.", "A measured crystal that otherwise matches it is reported with a distortion to a lower symmetry, which the calculated one lacks."], "caution": "Some of these results are doubtful; see the notes after them.", "values": {"host_band_gap_eV": 0.59, "stable_charges": [0, -1, -2], "transition_levels": [{"charges": "0/-1", "above_valence_band_eV": 0.0, "below_conduction_band_eV": 0.58, "kind": "shallow acceptor"}, {"charges": "-1/-2", "above_valence_band_eV": 0.01, "below_conduction_band_eV": 0.58, "kind": "shallow acceptor"}], "formation_energy_with_fermi_level_at_valence_band_top_eV": {"0": 1.45, "-1": 1.45, "-2": 1.46}, "formation_energy_with_fermi_level_in_mid_gap_eV": 0.88, "growth_for_these_energies": {"favours_the_defect": "most", "chemical_potentials_from_elements_at_0_K_eV": {"Ca": -0.54}, "in_equilibrium_with": ["solid CaO from the Materials Project", "solid CaSi from the Materials Project"]}, "opposite_growth": {"chemical_potentials_from_elements_at_0_K_eV": {"Ca": 0.0}, "in_equilibrium_with": ["elemental Ca"], "adds_to_formation_energy_eV": 0.54}}, "structure": {"cell": {"a": 6.636, "b": 9.387, "c": 6.659}, "sites": [["Ca", "4e", 0, 0.25, 0.0361], ["Ca", "8g", 0.25, 0.5184, 0.25], ["Si", "4e", 0, 0.25, 0.501], ["O", "4a", 0, 0, 0]], "relaxed_in": "r²SCAN", "starting_structure": "a calculated one from the Materials Project"}, "ground_state": {"method": "r²SCAN", "program": "our DFT code", "energy_above_hull_meV_per_atom": 0, "magnetic_order": "none"}, "notes_on_the_results": {"notes": ["Charges from +2 to −2 were calculated, in a supercell of 60 atoms whose images lie 11.5 Å apart. There, at one mean-value k-point, away from Γ, VASP relaxed 13 defect structures with PBEsol, and then, with r²SCAN, the best at each charge that the defect held. A relaxation stops, often at its first step in the second functional, once it is predicted to gain under 4 meV more in the first or 8 meV in the second, and that gain is counted. One that runs out of steps may have up to 50 meV left. The size correction (after Kumagai and Oba) uses a static permittivity of 28 to 32 by axis, from our DFT code's perturbation theory with r²SCAN. That functional gives this crystal a direct gap of only 0.30 eV, so the permittivity is a rough one, from a coarse k-mesh that avoids the points of high symmetry. Of two sites it is on the one that is lowest at a charge of −2, by 0.08 eV in PBEsol. Its other charges were started only there, and on another site its levels may differ.", "Aligned by the mean electrostatic potential, HSE06's valence-band top lies 0.17 eV below r²SCAN's, and its conduction-band bottom 0.11 eV above r²SCAN's, whose gap is 0.30 eV with the supercell's settings. Unless it is said below, a deep level stays put while those edges move, so its depth changes by that edge's shift.", "The level (0/−1) is shallow: no deeper state of its hole was found by a search that began in PBEsol, and a hydrogen-like model with a calculated band mass of 0.18 free-electron masses binds it by under 0.01 eV. The level (−1/−2) is shallow: no deeper state of its hole was found by a search that began in PBEsol, and a hydrogen-like model with a calculated band mass of 0.18 free-electron masses binds it by roughly 0.011 eV.", "At a charge of −2, its 2 nearest O (at first 2.36 Å away) move about 0.05 Å outwards.", "With the Fermi level at the valence-band top, the formation energy is 5.29 eV at a charge of +2 and 4.92 eV at +1. By these runs those charges are never stable, and in a larger cell the defect may not keep them.", "The remaining notes are on the crystal's structure and ground state.", "In r²SCAN, a gap as narrow as this crystal's is often half the real one, or less."]}, "run_times": {"this_property": ["Our DFT code, r²SCAN single point (10 atoms, 48 k-points): 4 s on 4 vCPUs (AMD EPYC).", "Our DFT code, HSE06 single point (10 atoms, 4×4×4 k-mesh): 19 s on 16 vCPUs (AMD EPYC).", "Our DFT code, r²SCAN single point with band energies (10 atoms, 108 k-points, bands at 4 k-points): 10 s on 4 vCPUs (AMD EPYC).", "Our DFT code, r²SCAN DFPT permittivity and Born charges with their ground state (10 atoms, 48 k-points): 64 s on 16 vCPUs (AMD EPYC).", "Our DFT code, r²SCAN DFPT Γ-point phonons with their ground state (10 atoms, 48 k-points): 5.3 min on 16 vCPUs (AMD EPYC).", "pydefect, finite-size charge corrections, 10 runs: 2 to 3 s each on 4 vCPUs (AMD EPYC), summing to 23 s.", "Its runs, timed or not, include those on the perfect crystal, and any on an element, but not those behind its hull of competing phases."]}}